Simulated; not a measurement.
{"formula": "La6Sb2AsSe3", "space_group": "C2/m", "property": "plasma frequency and Fermi velocity", "method": {"name": "r²SCAN+rVV10", "program": "The DFT code and BoltzTraP2 26.3.1", "known_error": "In our tests on 28 metals, its plasma frequencies missed the measured ones by 13% in the median and were mostly too high, most of all in the magnets Fe and FeSn, at 1.7 and 2.6 times the measured."}, "notes": ["BoltzTraP2 interpolated the bands from 3554 irreducible k-points. The sums over the Fermi surface are at 300 K, without spin–orbit coupling. The plasma frequency is Drude's, unscreened. All electrons are taken to have one mean free path λ, which isn't calculated. Correlations that make electrons heavier are left out."], "values": {"plasma_frequency_eV": 3.32, "rms_fermi_velocity_1e5_m_per_s": 5.67, "resistivity_times_mean_free_path_1e-16_ohm_m2": 26.5, "lowest_plasma_frequency_eV": 3.1, "highest_plasma_frequency_eV": 3.66, "resistivity_times_mean_free_path_along_best_axis_1e-16_ohm_m2": 22.8, "resistivity_times_mean_free_path_along_worst_axis_1e-16_ohm_m2": 29.1}, "structure": {"cell": {"a": 19.239, "b": 4.427, "c": 8.832, "beta": 102.88}, "sites": [["La", "4i", 0.1631, 0, 0.0746], ["La", "4i", 0.1637, 0, 0.5899], ["La", "4i", 0.4973, 0, 0.2399], ["Sb", "4i", 0.3336, 0, 0.6663], ["As", "2a", 0, 0, 0], ["Se", "2c", 0, 0, 0.5], ["Se", "4i", 0.3318, 0, 0.1653]], "relaxed_in": "r²SCAN+rVV10", "starting_structure": "a calculated one from the Alexandria database"}, "ground_state": {"method": "r²SCAN+rVV10", "program": "dft", "energy_above_hull_meV_per_atom": 15, "magnetic_order": "none"}, "notes_on_the_results": {"notes": ["The plasma frequency is 3.66 eV at 16° from a, 3.18 along b and 3.10 at 16° from the normal to the ab plane, with a root mean square of 3.32. On their own k-mesh, these sums have 0.40 states per eV and atom at the Fermi level.", "The resistivity times λ is 22.8 × 10⁻¹⁶ Ω m² at 18° from a, 28.5 along b and 29.1 at 18° from the normal to the ab plane, with a harmonic mean of 26.5."]}, "run_times": {"this_property": ["r²SCAN+rVV10 single point with band energies, 11 runs (12 atoms, 144 k-points): from 21 s (bands at 69 k-points) to 1.7 min (bands at 1,185 k-points) on 16 vCPUs (AMD EPYC), summing to 11 min.", "BoltzTraP2, band interpolation and Boltzmann transport, 4 runs (12 atoms, 5 bands): from 3 s (69 irreducible k-points) to 7 s (1,171 irreducible k-points) on 4 vCPUs (Intel Xeon), summing to 17 s.", "BoltzTraP2, band interpolation and Boltzmann transport (12 atoms, 5 bands, 3,554 irreducible k-points): 25 s on 32 vCPUs (AMD EPYC).", "Together these used 3.2 vCPU-hours."]}}